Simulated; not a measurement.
{"formula": "Na2SrHgBr6", "space_group": "R3", "property": "spin–orbit splittings at the band edges", "method": {"name": "r²SCAN with spin–orbit coupling", "program": "dft", "known_error": "In our tests on 11 semiconductors with no atom heavier than tellurium, r²SCAN's split-off energies were typically 5% under the measured ones (in Carrier and Wei, arXiv:cond-mat/0403409), while its gaps are usually too narrow, and its spin splittings have had only one test against measurement (Sakano et al., arXiv:1205.3005)."}, "notes": ["The bands, and so the gap, were made self-consistent with spin–orbit coupling, with no atom moved.", "Coordinates of k are in the reciprocal axes of the conventional cell.", "The remaining notes are on the crystal's structure and ground state.", "The gap of a halide in r²SCAN+rVV10 is typically 25 to 35% too narrow, by our tests."], "structure": {"cell": {"a": 7.338, "c": 19.848}, "sites": [["Na", "3a", 0, 0, 0], ["Na", "3a", 0, 0, 0.4978], ["Sr", "3a", 0, 0, 0.1964], ["Hg", "3a", 0, 0, 0.6937], ["Br", "9b", 0.0131, 0.7079, 0.5989], ["Br", "9b", 0.0202, 0.3419, 0.7612]], "relaxed_in": "r²SCAN+rVV10", "starting_structure": "a calculated one from the Alexandria database"}, "values": {"r²SCAN_gap_without_the_coupling_eV": 2.81, "r²SCAN_gap_with_the_coupling_eV": 2.72, "valence_top_at": "near k = (0, 0, 1.37)", "conduction_bottom_at": "Γ", "valence_spin_splitting_meV": 4, "valence_spin_splitting_coefficient_α_eV_Å": 0.05, "conduction_spin_splitting_meV": 0, "conduction_spin_splitting_coefficient_α_eV_Å": "under 0.05"}, "ground_state": {"method": "r²SCAN+rVV10", "program": "dft", "energy_above_hull_meV_per_atom": 56, "magnetic_order": "none"}, "notes_on_the_results": {"notes": ["Without the coupling, neither edge is a threefold level that lies clear of the other bands, so no split-off energy is given.", "Spins at the valence edge: the band's two branches lie 4.0 meV apart. The edge lies 0.040 Å⁻¹ from the zone-boundary point k = (0, 0, 1.5), where time reversal makes them meet, and 1.2 meV higher than the band there. Near that point they part by 2αk, with a linear coefficient α of 0.05 eV Å along [0 0 1] and next to nothing across it. The spins keep mostly to one axis, along [0 0 1]. Their component along it makes up 100% of their squared length, with each direction of k weighted by its splitting squared. Rashba's pattern makes up 0% of the spins' squared length, with the same weights.", "Spins at the conduction edge: the band's two branches lie within 1 meV of each other. Near Γ they have no splitting that is linear in k, or one with a coefficient under 0.05 eV Å. The fit gives about 0.025, which is too small to be resolved here."]}, "run_times": {"this_property": ["r²SCAN single point, 2 runs (10 atoms): 9 s (3×3×3 k-mesh) and 19 s (5×5×5 k-mesh) on 4 vCPUs (Intel Xeon).", "r²SCAN single point with band energies, 3 runs (10 atoms, 3×3×3 k-mesh): from 14 s (bands at 15 k-points) to 40 s (bands at 41 k-points) on 4 vCPUs (Intel Xeon), summing to 74 s.", "r²SCAN+SOC single point with band energies (10 atoms, 3×3×3 k-mesh, with a search for the band edges over many further k-points): 27 s on 16 vCPUs (Intel Xeon).", "Together these used 14 vCPU-minutes."]}}